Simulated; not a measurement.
{"material": "amorphous Si₇₇Al₂₃ oxynitride with 28% N", "family": "silicate glasses and oxynitrides", "design": {"base": "Si", "second": "Al", "second_percent": 23, "third": null, "third_percent": 0, "fourth": null, "fourth_percent": 0, "nitrogen": 28}, "nominal_atomic_percent": {"Al": 8.67, "N": 17.45, "O": 44.87, "Si": 29.02}, "method": "One cell of this glass, which learned potentials quenched from the melt and DFT then relaxed. One cell's values scatter about the glass's. Springs kept the hot anions from pairing. So fast a quench leaves more disorder than a real glass has, and the composition may really crystallise or unmix. VASP then calculated the cells in r²SCAN+rVV10 at one k-point, without spin. A cell counts as relaxed if no force is over 0.15 eV/Å. A learned potential proposes how the ions follow a strain or a field, and directions in which it slides are pinned. That can leave one cell's modulus a fifth too high. The moduli are Voigt's averages, an upper bound. Neighbours are counted within 1.32 times the cation's usual distance to its three nearest anions, and their means are over the cations. The mean bond length averages each kind of bond's median. The formation energy is from the elements' crystals and molecules, whose runs had their own cutoff and k-meshes, with no correction. The electrons' responses are plain r²SCAN's. The spectrum is of independent electrons on a finer mesh, with the empty bands raised by HSE06's shift. Tauc's line is fitted where α is 30,000 to 200,000 per cm, and no gap is given where it ends well below the cells' lowest transitions. The index is at 633 nm, from ε∞ in a finite field, with that spectrum's dispersion.", "check_against_measurements": {"summary": "Against measurements on dense films and bulk glasses of oxides and oxynitrides, this method's mean error, and its root-mean-square error in a change, were: density 1% low and 5% (45 cases); Young's modulus 18% low and 21% (29 cases); index 1% high and 3% (34 cases); dielectric constant κ 3% low and 37% (76 cases); Tauc gap 13% low and 23% (31 cases, and 1 with no value). Over amorphous materials of all sorts, they were 1% high and 2% for 50 bond lengths, and 1% high and 13% for 53 coordination numbers. No formation energy or thermal conductivity was compared.", "properties": {"density": {"bar": "met", "least_change_taken_as_resolved": "12%"}, "Young's modulus": {"bar": "missed, with an error in a change of 21% (23% among films), against a bar of 11% and 64% for predicting no change", "least_change_taken_as_resolved": "26%"}, "refractive index": {"bar": "missed, with an error in a change of 4.1% among films, against a bar of 3.5% and 19% for predicting no change", "least_change_taken_as_resolved": "7%"}, "dielectric constant κ": {"bar": "missed, with an error in a change of 37% (45% among films), against a bar of 15% and 90% for predicting no change", "least_change_taken_as_resolved": "57%"}, "Tauc gap": {"bar": "missed, with an error in a change of 23%, against a bar of 9% and 39% for predicting no change", "least_change_taken_as_resolved": "26%"}, "mean bond length": {"bar": "missed, with an error in a change of 2.7% among films, against a bar of 2% and 22% for predicting no change", "least_change_taken_as_resolved": "4%"}, "mean coordination number": {"bar": "missed, with an error in a change of 13% (15% among films), against a bar of 10% and 69% for predicting no change", "least_change_taken_as_resolved": "17%"}}}, "atoms_in_the_cell": {"Al": 9, "N": 17, "O": 44, "Si": 28}, "density_g_per_cm3": 2.586, "youngs_modulus_gpa": 106.778, "mean_coordination": 4.054, "mean_bond_length_angstrom": 1.704, "formation_energy_ev_per_atom": -2.37, "static_dielectric_constant": 5.9, "refractive_index": 1.654, "tauc_gap_ev": 5.462, "bulk_modulus_gpa": 70.227, "shear_modulus_gpa": 42.828, "electronic_dielectric_constant": 2.69, "hse06_gap_between_levels_at_gamma_ev": 4.754, "failures": [], "structure_from_the_learned_potential": {"cubic_cell_side_angstrom": 10.835, "positions_angstrom": {"Al": [[7.931, 3.623, 0.416], [3.143, 8.303, 10.444], [3.557, 1.435, 3.522], [7.862, 5.391, 2.872], [4.942, 0.863, 6.613], [7.58, 10.396, 7.532], [4.715, 6.214, 9.218], [4.935, 6.443, 1.744], [7.001, 2.67, 8.951]], "N": [[6.999, 4.094, 7.722], [4.434, 0.973, 10.31], [8.953, 10.653, 6.255], [4.102, 6.355, 0.15], [6.921, 0.85, 8.764], [8.225, 7.197, 2.726], [5.277, 5.144, 5.692], [0.422, 3.541, 8.894], [5.813, 8.015, 1.838], [2.234, 10.812, 3.727], [4.824, 10.203, 7.873], [3.848, 6.173, 3.256], [9.662, 4.574, 6.692], [2.378, 9.857, 9.671], [3.343, 7.48, 8.674], [6.253, 3.097, 10.715], [2.379, 9.401, 6.774]], "O": [[6.129, 7.015, 4.389], [10.33, 1.408, 10.483], [4.434, 4.865, 8.201], [6.608, 0.43, 6.095], [1.625, 5.174, 4.531], [3.888, 9.523, 0.809], [8.827, 2.659, 1.528], [8.704, 6.213, 8.712], [10.392, 7.12, 1.181], [1.994, 7.58, 0.717], [9.86, 1.729, 7.765], [0.766, 8.004, 8.628], [8.208, 7.753, 10.72], [3.429, 0.834, 5.766], [0.539, 9.525, 1.878], [5.939, 9.533, 10.243], [7.865, 8.841, 8.271], [8.441, 2.428, 5.588], [0.121, 10.381, 8.168], [1.339, 3.387, 6.377], [1.876, 5.315, 1.863], [8.652, 3.176, 9.637], [2.184, 0.655, 1.119], [0.056, 1.215, 2.299], [6.061, 5.175, 2.71], [1.323, 7.421, 3.228], [6.247, 6.932, 9.143], [5.13, 0.76, 3.918], [2.763, 4.013, 10.745], [6.23, 10.694, 1.721], [1.291, 5.699, 7.45], [7.788, 0.836, 3.731], [4.331, 2.234, 1.941], [8.385, 4.617, 4.249], [4.951, 7.84, 6.562], [8.335, 5.282, 1.098], [4.98, 2.563, 7.006], [0.732, 0.571, 5.883], [0.323, 3.511, 0.711], [6.76, 9.414, 3.941], [7.478, 6.481, 6.553], [1.439, 5.762, 10.001], [2.545, 2.803, 3.98], [10.658, 3.312, 4.364]], "Si": [[5.379, 4.099, 7.131], [0.426, 4.315, 7.332], [1.24, 0.086, 2.372], [5.564, 9.421, 0.97], [8.023, 0.9, 5.343], [3.91, 8.81, 7.44], [2.169, 6.029, 3.305], [10.295, 2.153, 1.139], [5.0, 2.218, 0.52], [1.719, 6.728, 8.572], [10.353, 0.396, 6.937], [8.221, 5.266, 7.459], [6.842, 8.015, 3.184], [2.165, 10.717, 5.484], [7.745, 7.511, 9.151], [1.212, 3.977, 10.282], [1.429, 9.484, 8.296], [0.806, 7.951, 1.784], [8.796, 6.956, 1.135], [9.311, 3.718, 5.19], [6.424, 0.071, 3.335], [5.56, 0.01, 9.28], [1.397, 3.566, 4.755], [10.031, 2.368, 9.207], [2.597, 5.648, 0.462], [5.131, 5.54, 4.075], [5.988, 6.724, 6.048], [3.093, 0.014, 10.803]]}}, "structure_relaxed_by_dft": {"cubic_cell_side_angstrom": 10.817, "positions_angstrom": {"Al": [[7.909, 3.622, 0.416], [3.149, 8.281, 10.431], [3.547, 1.435, 3.508], [7.851, 5.38, 2.871], [4.933, 0.861, 6.593], [7.565, 10.379, 7.511], [4.71, 6.198, 9.204], [4.932, 6.436, 1.739], [6.982, 2.661, 8.936]], "N": [[6.986, 4.088, 7.713], [4.422, 0.973, 10.284], [8.937, 10.625, 6.233], [4.098, 6.348, 0.147], [6.92, 0.844, 8.751], [8.22, 7.186, 2.723], [5.272, 5.138, 5.686], [0.421, 3.529, 8.887], [5.807, 8.009, 1.845], [2.235, 10.79, 3.709], [4.829, 10.182, 7.849], [3.844, 6.18, 3.254], [9.653, 4.563, 6.686], [2.375, 9.831, 9.651], [3.339, 7.467, 8.654], [6.231, 3.108, 10.69], [2.375, 9.381, 6.761]], "O": [[6.125, 7.01, 4.384], [10.314, 1.402, 10.477], [4.419, 4.851, 8.193], [6.594, 0.434, 6.08], [1.634, 5.172, 4.546], [3.877, 9.51, 0.813], [8.789, 2.65, 1.535], [8.7, 6.199, 8.708], [10.38, 7.094, 1.168], [1.995, 7.561, 0.718], [9.85, 1.719, 7.752], [0.76, 7.981, 8.607], [8.189, 7.752, 10.704], [3.425, 0.826, 5.751], [0.524, 9.511, 1.858], [5.913, 9.508, 10.221], [7.845, 8.825, 8.244], [8.438, 2.421, 5.587], [0.11, 10.354, 8.15], [1.342, 3.362, 6.37], [1.875, 5.303, 1.876], [8.634, 3.169, 9.625], [2.173, 0.656, 1.11], [0.051, 1.216, 2.309], [6.049, 5.16, 2.708], [1.311, 7.415, 3.228], [6.241, 6.91, 9.124], [5.126, 0.777, 3.904], [2.748, 4.003, 10.734], [6.23, 10.686, 1.707], [1.302, 5.677, 7.445], [7.784, 0.851, 3.718], [4.311, 2.23, 1.932], [8.355, 4.612, 4.257], [4.957, 7.831, 6.551], [8.313, 5.275, 1.089], [4.971, 2.554, 6.995], [0.73, 0.568, 5.865], [0.301, 3.516, 0.726], [6.755, 9.412, 3.938], [7.482, 6.467, 6.541], [1.43, 5.756, 9.99], [2.55, 2.803, 3.973], [10.643, 3.315, 4.348]], "Si": [[5.371, 4.091, 7.121], [0.432, 4.298, 7.324], [1.231, 0.083, 2.363], [5.555, 9.406, 0.971], [8.012, 0.9, 5.332], [3.907, 8.794, 7.421], [2.167, 6.028, 3.315], [10.262, 2.151, 1.152], [4.982, 2.222, 0.508], [1.724, 6.714, 8.561], [10.333, 0.387, 6.917], [8.215, 5.25, 7.454], [6.846, 8.012, 3.184], [2.162, 10.694, 5.463], [7.738, 7.501, 9.136], [1.194, 3.978, 10.277], [1.42, 9.464, 8.281], [0.799, 7.936, 1.776], [8.783, 6.945, 1.13], [9.299, 3.717, 5.183], [6.42, 0.085, 3.323], [5.555, 0.009, 9.259], [1.399, 3.562, 4.751], [10.009, 2.359, 9.196], [2.591, 5.648, 0.474], [5.12, 5.535, 4.07], [5.99, 6.71, 6.042], [3.082, 0.013, 10.778]]}}, "run_times": ["melt and quench on the learned potential PET-MAD-S 1.6 (with VASP's single points, to correct its pressure), 6 runs (98 to 101 atoms): 5,594 to 6,881 s each on 4 vCPUs (AMD EPYC).", "r²SCAN+rVV10 relaxation in VASP, 6 runs (98 to 101 atoms): 273 to 425 s each on 16 vCPUs (AMD EPYC).", "r²SCAN response to a field in VASP, 4 runs (98 to 101 atoms): 902 to 1,259 s each on 16 vCPUs (AMD EPYC).", "r²SCAN+rVV10 force constants in VASP, 4 runs (98 to 101 atoms): 376 to 1,197 s each on 16 vCPUs (AMD EPYC, Intel Xeon).", "r²SCAN+rVV10 elastic constants in VASP, 6 runs (98 to 101 atoms): 673 to 1,253 s each on 16 vCPUs (AMD EPYC).", "HSE06 levels in VASP, 4 runs (98 to 101 atoms): 85 to 159 s each on 16 vCPUs (AMD EPYC, Intel Xeon).", "r²SCAN optical spectrum in VASP, 4 runs (98 to 101 atoms): 557 to 696 s each on 16 vCPUs (AMD EPYC, Intel Xeon)."]}